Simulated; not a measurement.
{"formula": "CaNiCoF6", "space_group": "P4_2nm", "property": "phonon spectrum", "method": {"name": "harmonic phonons by finite displacements in r²SCAN+U", "program": "The DFT code for the forces and phonopy 4.13 for the interpolation, with our own scripts for the force constants and sums", "known_error": "In our tests of r²SCAN on magnetic insulators, mostly with a U, the highest optical frequency at Γ, without any longitudinal shift, was typically 1% from the measured one and at worst 35% (17 crystals), and the entropy, which lacks the spins' part, up to 22% too low (4)."}, "notes": ["The force constants are from frozen waves at 6 distinct wavevectors, on a superlattice that is at least 9 Å across.", "The LO–TO splitting is from Born charges and ε∞ found by perturbation theory with PBEsol+U, on the crystal as relaxed in PBEsol+U, with a U of 3.32 eV on Co and 6.2 eV on Ni, so the longitudinal modes and the highest frequency are less sure than the rest.", "The optical frequencies at Γ are without the shift of the longitudinal modes.", "The sums over the modes are given whether or not the crystal survives to each temperature, and leave out anharmonicity, thermal expansion and the spins' part.", "The forces are those of its calculated ferrimagnetic order at 0 K.", "An instability between the calculated wavevectors could be missed, as could a weak one to a uniform strain.", "The Debye temperature is that of a Debye spectrum with the same mean frequency, and can lie far from the usual one, which rests on the sound waves.", "The dispersion's lines are in the reciprocal axes of the conventional cell, and run from Γ up to the wave that doubles the primitive cell. A point with * is interpolated, which is least sure for the lowest branches, and can make a real mode imaginary. At ζ = 0 the longitudinal modes have their shift for that direction. On a superlattice under 10 Å across, a low mode with * can be off by half or more, as one was in our test of HfVGe. Here the interpolation may well make the lowest modes too soft.", "Wavevectors q are in the reciprocal axes of the conventional cell.", "The remaining notes are on the crystal's structure and ground state.", "In our tests on five chlorides and bromides, the gap in r²SCAN with a U was up to 1.5 eV too narrow. We have tested no fluoride, whose gap may be several eV too narrow.", "r²SCAN+U can choose the wrong magnetic order, or give one to a crystal that really has none."], "caution": "Some of these results are doubtful; see the notes after them.", "values": {"has_imaginary_modes": false, "highest_frequency_cm-1": 527, "optical_frequencies_at_gamma_cm-1": [37, 82, 83, 83, 102, 102, 128, 128, 131, 143, 160, 171, 171, 190, 190, 205, 219, 221, 221, 228, 234, 234, 235, 257, 264, 268, 268, 281, 281, 317, 317, 320, 320, 333, 334, 337, 363, 367, 376, 379, 379, 386, 386, 404, 406, 406, 469, 471, 483, 490, 506], "highest_longitudinal_frequency_at_gamma_cm-1": 524, "frequencies_at_zone_boundary_cm-1": {"A": [34, 62, 63, 63, 79, 79, 91, 91, 135, 136, 146, 148, 148, 154, 154, 154, 167, 168, 169, 169, 200, 200, 206, 206, 270, 270, 278, 278, 302, 302, 304, 304, 316, 316, 331, 336, 340, 340, 347, 348, 358, 361, 377, 377, 389, 389, 405, 405, 449, 452, 459, 465, 496, 498], "Z": [40, 40, 53, 53, 60, 60, 105, 105, 113, 113, 148, 148, 152, 152, 162, 162, 186, 186, 187, 187, 200, 200, 232, 232, 256, 256, 269, 269, 278, 278, 284, 284, 299, 299, 330, 330, 333, 333, 364, 364, 377, 377, 387, 387, 389, 389, 405, 405, 466, 466, 493, 493, 503, 503], "M": [51, 51, 55, 55, 71, 71, 99, 99, 118, 118, 134, 134, 149, 149, 151, 151, 169, 169, 183, 183, 230, 230, 231, 231, 254, 254, 265, 265, 272, 272, 316, 316, 327, 327, 333, 333, 340, 340, 347, 347, 357, 357, 379, 379, 388, 388, 407, 407, 452, 452, 461, 461, 497, 497], "X": [63, 63, 89, 89, 107, 107, 115, 115, 127, 127, 131, 131, 159, 159, 166, 166, 179, 179, 194, 194, 207, 207, 218, 218, 257, 257, 266, 266, 272, 272, 273, 273, 313, 313, 322, 322, 331, 331, 347, 347, 349, 349, 389, 389, 413, 413, 415, 415, 457, 457, 465, 465, 524, 524], "R": [66, 66, 92, 92, 99, 99, 122, 122, 129, 129, 149, 149, 160, 160, 170, 170, 175, 175, 180, 180, 201, 201, 211, 211, 248, 248, 254, 254, 274, 274, 302, 302, 308, 308, 316, 316, 339, 339, 347, 347, 351, 351, 394, 394, 407, 407, 409, 409, 446, 446, 481, 481, 519, 519]}, "dispersion_cm-1": {"(ζ, 0, 0)": {"ζ = 0": [0, 0, 0, 37, 82, 83, 84, 102, 102, 128, 131, 135, 143, 160, 171, 177, 190, 205, 210, 219, 221, 223, 228, 234, 235, 237, 257, 264, 268, 268, 281, 283, 317, 318, 320, 321, 333, 334, 337, 363, 367, 376, 379, 380, 386, 390, 404, 406, 469, 471, 483, 490, 506, 524], "ζ = 1/4*": [46, 57, 64, 78, 84, 101, 104, 108, 109, 126, 135, 135, 136, 151, 167, 173, 192, 196, 203, 204, 211, 218, 224, 232, 237, 246, 259, 268, 269, 274, 280, 282, 313, 316, 319, 323, 327, 335, 340, 352, 355, 357, 379, 392, 396, 396, 407, 438, 455, 465, 470, 480, 512, 527], "ζ = 1/2": [63, 63, 89, 89, 107, 107, 115, 115, 127, 127, 131, 131, 159, 159, 166, 166, 179, 179, 194, 194, 207, 207, 218, 218, 257, 257, 266, 266, 272, 272, 273, 273, 313, 313, 322, 322, 331, 331, 347, 347, 349, 349, 389, 389, 413, 413, 415, 415, 457, 457, 465, 465, 524, 524]}, "(ζ, ζ, 0)": {"ζ = 0": [0, 0, 0, 37, 82, 83, 84, 102, 102, 128, 131, 135, 143, 160, 171, 177, 190, 205, 210, 219, 221, 223, 228, 234, 235, 237, 257, 264, 268, 268, 281, 283, 317, 318, 320, 321, 333, 334, 337, 363, 367, 376, 379, 380, 386, 390, 404, 406, 469, 471, 483, 490, 506, 524], "ζ = 1/4*": [27, 40, 64, 78, 87, 105, 109, 113, 123, 127, 130, 136, 145, 154, 161, 165, 183, 187, 188, 193, 208, 211, 237, 240, 242, 256, 261, 266, 268, 269, 270, 305, 313, 319, 322, 326, 326, 338, 342, 351, 359, 364, 379, 384, 387, 408, 416, 425, 448, 451, 473, 477, 504, 523], "ζ = 1/2": [51, 51, 55, 55, 71, 71, 99, 99, 118, 118, 134, 134, 149, 149, 151, 151, 169, 169, 183, 183, 230, 230, 231, 231, 254, 254, 265, 265, 272, 272, 316, 316, 327, 327, 333, 333, 340, 340, 347, 347, 357, 357, 379, 379, 388, 388, 407, 407, 452, 452, 461, 461, 497, 497]}, "(0, 0, ζ)": {"ζ = 0": [0, 0, 0, 37, 82, 83, 83, 102, 102, 128, 128, 131, 143, 160, 171, 171, 190, 190, 205, 219, 221, 221, 228, 234, 234, 235, 258, 264, 268, 268, 281, 281, 317, 317, 320, 320, 333, 334, 363, 364, 376, 379, 379, 386, 386, 404, 406, 406, 468, 471, 483, 488, 501, 506], "ζ = 1/4*": [23, 23, 44, 57, 70, 70, 75, 105, 105, 137, 138, 138, 155, 157, 166, 169, 169, 189, 189, 208, 208, 225, 230, 234, 247, 247, 252, 270, 270, 281, 281, 283, 307, 307, 327, 327, 332, 334, 363, 364, 378, 378, 378, 388, 388, 399, 406, 406, 467, 468, 489, 491, 502, 505], "ζ = 1/2": [40, 40, 53, 53, 60, 60, 105, 105, 113, 113, 148, 148, 152, 152, 162, 162, 186, 186, 187, 187, 200, 200, 232, 232, 256, 256, 269, 269, 278, 278, 284, 284, 299, 299, 330, 330, 333, 333, 364, 364, 377, 377, 387, 387, 389, 389, 405, 405, 466, 466, 493, 493, 503, 503]}}, "density_of_states": {"bin_width_cm-1": 40, "percent_of_modes": [1, 5, 9, 11, 11, 7, 10, 9, 13, 7, 5, 6, 4, 1]}, "mean_frequency_cm-1": 263, "mean_frequency_by_element_cm-1": {"Ca": 245, "Ni": 227, "Co": 213, "F": 281}, "debye_temperature_of_the_mean_frequency_K": 505, "widest_gap_cm-1": 0, "zero_point_energy_meV_per_atom": 48.9, "vibrational_free_energy_meV_per_atom": {"50 K": 49, "100 K": 46, "200 K": 34, "298 K": 13, "600 K": -92, "1000 K": -289}, "vibrational_entropy_J_per_K_mol_atoms": {"50 K": 2.0, "100 K": 6.8, "200 K": 16.8, "298 K": 24.7, "600 K": 40.8, "1000 K": 53.2}, "isochoric_heat_capacity_J_per_K_mol_atoms": {"50 K": 4.0, "100 K": 10.3, "200 K": 18.3, "298 K": 21.4, "600 K": 24.0, "1000 K": 24.6}, "isochoric_specific_heat_at_298_K_J_per_g_K": 0.709, "mean_on_site_force_constant_N_per_m": {"Ca": 175, "Ni": 217, "Co": 193, "F": 108}, "rms_displacement_along_one_axis_at_298_K_Å": null, "rms_displacement_along_one_axis_at_0_K_Å": null, "rms_displacement_by_axis_at_298_K_Å": null}, "structure": {"cell": {"a": 4.86, "c": 9.736}, "sites": [["Ca", "2a", 0, 0, 0], ["Ni", "2a", 0, 0, 0.3329], ["Co", "2a", 0, 0, 0.6681], ["F", "4c", 0.1794, 0.1794, 0.4978], ["F", "4c", 0.2036, 0.2036, 0.1806], ["F", "4c", 0.2072, 0.2072, 0.8228]], "relaxed_in": "r²SCAN+U (U = 2.4 eV on Ni and 2.3 eV on Co)", "starting_structure": "a calculated one from the Alexandria database"}, "ground_state": {"method": "r²SCAN+U", "program": "dft", "energy_above_hull_meV_per_atom": 45, "magnetic_order": "ferrimagnetic"}, "notes_on_the_results": {"notes": ["No mode is imaginary at the wavevectors that were calculated. Between them the interpolation dips to 17i cm⁻¹ in a few modes, which is probably its own error. Calculated directly at q = (1/3, 1/3, 1/2), where it gave 17i, the lowest mode is 9 cm⁻¹.", "The zone's boundary is listed only where a wave doubles the cell. The softest mode there has 100% of its kinetic energy on F, and moves the atoms mostly perpendicular to c. F moves furthest.", "The spectrum has no gap wider than 6 cm⁻¹.", "The displacements are unsettled and may be far off, and the sums at 50 to 200 K are less sure than the rest, since they rest on the longest waves, which the interpolation makes too soft."]}, "run_times": {"this_property": ["r²SCAN+U single point, 2 runs (18 atoms, spin-polarised): 20 s (72 k-points) and 34 s (64 k-points) on 4 vCPUs (AMD EPYC).", "r²SCAN+U single point, 90 runs (spin-polarised): from 36 s (18 atoms, 64 k-points) to 8.5 min (108 atoms, 12 k-points) on 16 vCPUs (AMD EPYC), summing to 3.9 h.", "PBEsol+U single point, 5 runs (18 atoms, spin-polarised): from 7 s (32 k-points, light settings) to 32 s (192 k-points) on 4 vCPUs (AMD EPYC), summing to 92 s.", "PBEsol+U search for the lowest filling of the orbitals, 2 runs (18 atoms, 18 k-points, spin-polarised, light settings): 12 to 58 s each on 4 vCPUs (AMD EPYC).", "PBEsol+U relaxation (18 atoms, 75 k-points, spin-polarised, 5 steps): 12 s on 16 vCPUs (AMD EPYC).", "PBEsol+U single point with band energies, 2 runs (18 atoms, 192 k-points, spin-polarised): 15 s (bands at 22 k-points) and 20 s (bands at 49 k-points) on 16 vCPUs (AMD EPYC).", "PBEsol+U DFPT permittivity and Born charges with their ground state (18 atoms, 75 k-points, further k-points of its own for the field's response, spin-polarised): 70 s on 16 vCPUs (AMD EPYC).", "phonopy, phonon spectrum and thermal properties from given force constants (18 atoms): 3 s on 4 vCPUs (AMD EPYC).", "phonopy, phonon density of states from given force constants (18 atoms): 3 s on 4 vCPUs (AMD EPYC).", "phonopy, phonon dispersion from given force constants (18 atoms): 2 s on 4 vCPUs (AMD EPYC).", "Together these used 63 vCPU-hours."]}}